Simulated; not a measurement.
{"formula": "CaAgAu4In2", "space_group": "R-3m", "property": "optical response and colour of a metal", "method": {"name": "r²SCAN", "program": "dft", "known_error": "In our tests on 21 metals, its reflectance near 633 nm missed the measured one by 4 percentage points in the median, but by 19 to 28 in copper, TiN and AuAl₂, and in an earlier test by 38 in VN."}, "notes": ["The spectrum is that of independent particles, without local fields or spin–orbit coupling. The free electrons' damping isn't calculated, but taken as 0.1 eV. The transitions between bands are smeared by 0.1 eV, and their lifetimes, which would smooth peaks and dips, are left out.", "A reflectance is a flat surface's at normal incidence, and the colour is that of its mirror reflection in daylight. They and ε are means over polarisations. The film is free-standing and has that mean ε, and the sunlight is AM1.5G. The sphere is far smaller than the wavelength, and a value for a range is a mean over photon energy.", "r²SCAN puts the filled d bands of Au too high, so any transitions from them begin too low, in a true metal by some tenths of an eV.", "The lowest plasmon is taken as the first energy at which ε₁ rises through zero with an ε₂ under 2, or under 5 if that zero is sharp. The strongest peak of energy loss can lie far higher. Over 8 eV ε₁ often grazes zero, so the plasmon can be many eV wide, and another zero could have counted. Its energy hasn't been tested against measurement."], "values": {"unscreened_plasma_energy_of_free_electrons_eV": 6.45, "least_unscreened_plasma_energy_over_polarisations_eV": 5.45, "polarisation_of_plasmon_and_onset": "across c", "lowest_plasmon_eV": 10.59, "interband_onset_eV": null, "reflectance_percent": {"450 nm": 64, "550 nm": 68, "633 nm": 78, "650 nm": 79}, "permittivity_at_633_nm": {"ε1": -17, "ε2": 11}, "interband_ε2": {"0.5 eV": 77, "0.75 eV": 52, "1 eV": 47, "1.25 eV": 33, "1.5 eV": 20, "2 eV": 10, "3 eV": 7.0, "5 eV": 4.9}, "plasmonic_quality_−ε1/ε2_at_633_nm": 1.5, "colour_CIELAB": {"L*": 87, "a*": 6, "b*": 5, "C*": 8}, "sunlight_absorbed_by_an_opaque_piece_percent": 24, "daylight_through_a_10_nm_film_percent": 34, "width_of_hyperbolic_range_eV": 0.0, "absorption_of_a_small_sphere_in_water_um2_per_um3": {"400 to 700 nm": 20, "700 to 1350 nm": 2.5}, "mean_interband_ε2_from_800_to_2500_nm": 45}, "structure": {"cell": {"a": 4.699, "c": 25.799}, "sites": [["Ca", "3a", 0, 0, 0], ["Ag", "3b", 0, 0, 0.5], ["Au", "6c", 0, 0, 0.128], ["Au", "6c", 0, 0, 0.3906], ["In", "6c", 0, 0, 0.2452]], "relaxed_in": "r²SCAN", "starting_structure": "a calculated one from the Alexandria database"}, "ground_state": {"method": "r²SCAN", "program": "dft", "energy_above_hull_meV_per_atom": 79, "magnetic_order": "none"}, "notes_on_the_results": {"notes": ["The free electrons' plasma energy is 6.45 eV (6.9 across c and 5.4 along c). The plasmon is given for light polarised across c, where the crystal conducts best. That polarisation's ε₁ first rises through zero at 8.24 eV, but with an ε₂ of 2.5 that is too damped to count as a plasmon. With such a loss a zero counts only if its width is under a fifth of its energy, and this one's width is more than that energy. The lowest zero that is sharp, or has little loss, is the plasmon at 10.59 eV.", "For light polarised across c, the ε₂ of the transitions between bands is already over 1 at 0.3 eV, the lowest energy that is looked at, so no onset is given. A clear window, in which it stays under 1 just above the plasmon, is looked for only where the plasmon lies under 5 eV.", "At 633 nm, depending on the polarisation, it reflects 80% across c and 76% along c, a contrast of 4 points.", "The absorption of a small sphere of it in water has no strong, clear peak between 0.5 and 5 eV, but rises to 85 μm² per μm³ by 5 eV. The sphere's plasmon needs ε₁ near −3.5 and a small ε₂.", "From 7.32 eV to 8 eV, the highest that is looked at, ε₁ is negative for one polarisation and positive for another, and that is the widest of several such stretches. But to count as hyperbolic it has to be larger in size than ε₂ in both, and no such range is 0.05 eV wide. Within that stretch it comes nearest at 7.83 eV, where ε is −0.23 + 2.4i across c and 0.26 + 2.8i along c."]}, "run_times": {"this_property": ["r²SCAN single point with independent-particle optics (8 atoms, 400 k-points, 120 bands, k·p interpolation between the k-points): 91 s on 4 vCPUs (Intel Xeon)."]}}